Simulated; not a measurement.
{"formula": "Li3LaAs2", "space_group": "P-3m1", "property": "surface energy and band edges", "of": {"face": "(0 0 0 1)", "termination": "half a plane of Li, with Li at 0.98 Å and As at 1.69 Å beneath it as cut"}, "method": {"name": "r²SCAN on a slab, with HSE06 for the band edges that are marked so", "program": "dft", "known_error": "In our tests on ten faces, ionisation energies were on average 0.4 eV off in HSE06 and 0.8 in r²SCAN, and up to 1.1 and 1.7 too low (MgO), and seven faces' affinities 0.3 and 0.4 eV off on average, and up to 0.9 and 1.2; the surface energy is untested."}, "notes": ["The cut leaves half of one plane on each side, and a face that ends in a whole plane can have very different values.", "The cut breaks 30.5 Li–As (2.67 to 3.03 Å) bonds per nm², besides 18.3 Li–Li (2.69 Å) and 6.1 Li–La (3.53 Å) contacts, for the two new faces together.", "The slab is bare and stoichiometric. A learned potential (PET-OMat) chose its cut and starting positions, from which r²SCAN relaxed it, with its middle held. A reconstruction may have been missed."], "structure": {"cell": {"a": 4.348, "c": 7.061}, "sites": [["Li", "1a", 0, 0, 0], ["Li", "2d", "1/3", "2/3", 0.1385], ["La", "1b", 0, 0, 0.5], ["As", "2d", "1/3", "2/3", 0.7608]], "relaxed_in": "r²SCAN", "starting_structure": "a calculated one from the Materials Project", "slab": {"atoms": 36, "thickness_A": 21.2, "surface_cell": {"a": 4.35, "b": 7.53, "gamma": 90.0}}}, "values": {"surface_energy_J_per_m2": 0.59, "ionisation_energy_eV": 3.25, "electron_affinity_eV": 2.43, "ionisation_energy_hse06_eV": 3.33, "electron_affinity_hse06_eV": 2.47, "gap_at_face_eV": 0.81, "tensile_surface_stress_averaged_over_directions_N_per_m": 0.2, "outer_atoms_move_out_from_slab_middle_A": {"Li": -0.46}}, "ground_state": {"method": "r²SCAN", "program": "dft", "energy_above_hull_meV_per_atom": 0, "magnetic_order": "none"}, "notes_on_the_results": {"notes": ["The remaining notes are on the crystal's structure and ground state.", "At its size, the gap in r²SCAN is typically 20 to 40% too narrow, by our tests, and can be under half the real one."]}, "run_times": {"this_property": ["The learned potential PET-OMat, first guess at the structure, which DFT may not use (6 atoms): 7 s on 4 vCPUs (AMD EPYC).", "The learned potential PET-OMat, screening and relaxations of candidate slabs, 3 runs (at most 128 atoms): from 42 s (1 face) to 3.3 min (12 faces) on 16 vCPUs, summing to 4.9 min.", "r²SCAN relaxation in a fixed cell, 5 runs (cell with vacuum): from 14 s (24 atoms, 18 k-points, 5 steps) to 58 s (84 atoms, 9 k-points, 4 steps) on 16 vCPUs (AMD EPYC), summing to 2.4 min.", "r²SCAN single point, 6 runs (cell with vacuum): from 12 s (24 atoms, 28 k-points) to 60 s (84 atoms, 16 k-points) on 16 vCPUs (AMD EPYC), summing to 2.3 min.", "r²SCAN single point, 2 runs (cell with vacuum): 25 s (24 atoms, 12 k-points) and 35 s (30 atoms, 8 k-points) on 4 vCPUs (AMD EPYC).", "r²SCAN single point, 4 runs: from 5 s (6 atoms, 294 k-points) to 2.8 min (60 atoms, 16 k-points, cell with vacuum) on 4 vCPUs (Intel Xeon), summing to 3.6 min.", "r²SCAN single point with band energies, 3 runs (cell with vacuum): from 31 s (36 atoms, 28 k-points, bands at 26 k-points) to 1.9 min (84 atoms, 16 k-points, bands at 20 k-points) on 16 vCPUs, summing to 3.3 min.", "r²SCAN single point with band energies, 2 runs (6 atoms, bands at 1 k-point): 7 s (144 k-points) and 7 s (196 k-points) on 4 vCPUs (AMD EPYC).", "HSE06 single point with band energies (6 atoms, 144 k-points, bands at 1 k-point): 15 s on 16 vCPUs (AMD EPYC).", "HSE06 single point, 3 runs (cell with vacuum): from 44 s (24 atoms, 12 k-points) to 2.4 min (60 atoms, 4 k-points) on 16 vCPUs (AMD EPYC), summing to 4.2 min.", "r²SCAN relaxation in a fixed cell (60 atoms, 9 k-points, cell with vacuum, 4 steps): 4 s on one H100 GPU.", "Together these used 5.0 vCPU-hours and 4 s of an H100.", "These runs were for 3 cuts of its faces together."]}}